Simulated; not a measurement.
{"formula": "Sc4HfRu5", "space_group": "P4/mmm", "property": "plasma frequency and Fermi velocity", "method": {"name": "r²SCAN", "program": "The DFT code and BoltzTraP2 26.3.1", "known_error": "In our tests on 28 metals, its plasma frequencies missed the measured ones by 13% in the median and were mostly too high, most of all in the magnets Fe and FeSn, at 1.7 and 2.6 times the measured."}, "notes": ["BoltzTraP2 interpolated the bands from 5580 irreducible k-points. The sums over the Fermi surface are at 300 K, without spin–orbit coupling. The plasma frequency is Drude's, unscreened. All electrons are taken to have one mean free path λ, which isn't calculated. Correlations that make electrons heavier are left out."], "values": {"plasma_frequency_eV": 6.46, "rms_fermi_velocity_1e5_m_per_s": 6.55, "resistivity_times_mean_free_path_1e-16_ohm_m2": 8.34, "lowest_plasma_frequency_eV": 5.97, "highest_plasma_frequency_eV": 6.7, "resistivity_times_mean_free_path_along_best_axis_1e-16_ohm_m2": 7.87, "resistivity_times_mean_free_path_along_worst_axis_1e-16_ohm_m2": 9.44}, "structure": {"cell": {"a": 3.201, "c": 15.998}, "sites": [["Sc", "2g", 0, 0, 0.2021], ["Sc", "2g", 0, 0, 0.4005], ["Hf", "1a", 0, 0, 0], ["Ru", "1d", 0.5, 0.5, 0.5], ["Ru", "2h", 0.5, 0.5, 0.0982], ["Ru", "2h", 0.5, 0.5, 0.2999]], "relaxed_in": "r²SCAN", "starting_structure": "a calculated one from the Alexandria database"}, "ground_state": {"method": "r²SCAN", "program": "dft", "energy_above_hull_meV_per_atom": 4, "magnetic_order": "none"}, "notes_on_the_results": {"notes": ["The plasma frequency is 6.70 eV in the ab plane and 5.97 along c, with a root mean square of 6.46. On their own k-mesh, these sums have 0.61 states per eV and atom at the Fermi level.", "The resistivity times λ is 7.87 × 10⁻¹⁶ Ω m² in the ab plane and 9.44 along c, with a harmonic mean of 8.34."]}, "run_times": {"this_property": ["r²SCAN single point with band energies (10 atoms, 288 k-points, bands at 57 k-points): 21 s on 4 vCPUs (AMD EPYC).", "r²SCAN single point with band energies, 15 runs (10 atoms, 288 k-points): from 12 s (bands at 320 k-points) to 30 s (bands at 1,116 k-points) on 16 vCPUs (AMD EPYC), summing to 5.5 min.", "BoltzTraP2, band interpolation and Boltzmann transport, 5 runs (10 atoms, 11 bands): from 12 s (57 irreducible k-points) to 39 s (1,995 irreducible k-points) on 4 vCPUs (Intel Xeon), summing to 1.8 min.", "BoltzTraP2, band interpolation and Boltzmann transport (10 atoms, 11 bands, 5,580 irreducible k-points): 3.0 min on 32 vCPUs (AMD EPYC).", "Together these used 3.2 vCPU-hours."]}}